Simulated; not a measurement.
{"formula": "C14H17NO3", "space_group": "Cc", "property": "band gap", "method": {"name": "HSE06, without phonons or spin–orbit coupling, but for the values that name the coupling", "program": "dft", "known_error": ""}, "notes": ["Coordinates of k are in the reciprocal axes of the conventional cell."], "values": {"band_gap_eV": 3.96, "gap_type": "indirect, but nearly direct", "valence_top_at": "zone-boundary point k = (0.5, 0.5, 0)", "conduction_bottom_at": "zone-boundary point k = (0, 1, 0)", "least_direct_gap_eV": 3.98, "least_direct_gap_at": "zone-boundary point k = (0, 1, 0)", "band_gap_with_spin_orbit_eV": 3.96}, "structure": {"cell": {"a": 7.314, "b": 16.406, "c": 10.324, "beta": 96.04}, "sites": [["C", "4a", 0, 0.0167, 0], ["C", "4a", 0.0135, 0.3331, 0.4335], ["C", "4a", 0.0288, 0.207, 0.3127], ["C", "4a", 0.1791, 0.3118, 0.505], ["C", "4a", 0.1946, 0.1864, 0.3852], ["C", "4a", 0.2018, 0.4719, 0.8109], ["C", "4a", 0.2324, 0.4309, 0.9427], ["C", "4a", 0.2438, 0.117, 0.0379], ["C", "4a", 0.2702, 0.2397, 0.4822], ["C", "4a", 0.3676, 0.3182, 0.1634], ["C", "4a", 0.397, 0.4481, 0.0281], ["C", "4a", 0.4084, 0.0924, 0.9662], ["C", "4a", 0.44, 0.2207, 0.8365], ["C", "4a", 0.4568, 0.3984, 0.1415], ["H", "4a", 0.0814, 0.4448, 0.7563], ["H", "4a", 0.1523, 0.1564, 0.9751], ["H", "4a", 0.1769, 0.0163, 0.1595], ["H", "4a", 0.1772, 0.4627, 0.3202], ["H", "4a", 0.2373, 0.3526, 0.5815], ["H", "4a", 0.2367, 0.3277, 0.2034], ["H", "4a", 0.29, 0.1502, 0.1268], ["H", "4a", 0.3212, 0.4649, 0.7569], ["H", "4a", 0.3119, 0.205, 0.7789], ["H", "4a", 0.3361, 0.2851, 0.0724], ["H", "4a", 0.3557, 0.059, 0.8785], ["H", "4a", 0.3989, 0.2241, 0.5387], ["H", "4a", 0.4041, 0.1145, 0.4036], ["H", "4a", 0.4588, 0.2831, 0.2326], ["H", "4a", 0.4644, 0.4498, 0.4103], ["H", "4a", 0.4729, 0.3344, 0.7366], ["H", "4a", 0.4969, 0.051, 0.0278], ["O", "4a", 0.0873, 0.0793, 0.7208], ["O", "4a", 0.1123, 0.3837, 0.9752], ["O", "4a", 0.2768, 0.1157, 0.3578], ["N", "4a", 0.1395, 0.0472, 0.0748]], "relaxed_in": "r²SCAN+rVV10", "starting_structure": "a measured one from the Crystallography Open Database"}, "ground_state": {"method": "r²SCAN+rVV10", "program": "dft", "energy_above_hull_meV_per_atom": 156, "band_gap_eV": 3.1, "magnetic_order": "none"}, "notes_on_the_results": {"notes": ["Spin–orbit coupling doesn't change the gap in r²SCAN on this structure, and so is taken not to change HSE06's.", "The remaining notes are on the crystal's structure and ground state.", "Its volume ends 7% smaller and its cell's c ends 6% shorter than in the measured structure from which it began. The calculation leaves out thermal and zero-point expansion."]}, "run_times": {"this_property": ["HSE06 single point with band energies (70 atoms, 12 k-points, bands at 4 k-points): 83 s on 16 vCPUs (Intel Xeon).", "r²SCAN single point, 2 runs (70 atoms): 17 s (24 k-points) and 34 s (72 k-points) on 16 vCPUs (Intel Xeon).", "r²SCAN single point with band energies, 2 runs (70 atoms, 24 k-points): 42 s (bands at 47 k-points) and 61 s (bands at 46 k-points) on 16 vCPUs (Intel Xeon).", "r²SCAN+SOC single point with band energies (70 atoms, 24 k-points, with a search for the band edges over many further k-points): 4.8 min on 16 vCPUs (Intel Xeon).", "Together these used 2.3 vCPU-hours.", "Of these, the runs added for a study of the band edges with spin–orbit coupling (methods run: r²SCAN, r²SCAN+SOC) used 2.0 vCPU-hours.", "A calculation may also rest on runs that weren't added for it."]}}